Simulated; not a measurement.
{"fragment": "MoOBr2", "formula": "MoOBr2", "covered_by": "O*, 16 in the cell, or 11.8 a nm²", "face": "Mo₃Si(110)", "about": "Part of a network of reactions for the thermal atomic layer deposition of Mo3Si on itself. The slab was cut from the crystal at rev-vdW-DF2's lattice (a = 4.891 Å), and is 6.7 Å thick, with its lowest 44% of atoms held and Si outermost. In rev-vdW-DF2 it had the lowest surface energy of 15 endings of 5 low-index faces that aren't polar, each in its smallest cell, at chemical potentials midway between those of the film's equilibria with its two neighbouring solids. In rev-vdW-DF2's tests of this slab with Cl, CO and an adatom, a finer k-mesh than the energies' moved an energy of adsorption by up to 0.008 eV (0.5%), a wider cell (where the site was the same) by 0.005 eV (0.3%), and more held layers by 0.05 eV (3.1%), where the percentages are of those energies' mean size.", "method": "Plane-wave PAW DFT in our DFT code. rev-vdW-DF2 made the structures and vibrations, from starts that learned potentials proposed, and r²SCAN+rVV10, optB88-vdW and RPBE are single points on those structures. optB88-vdW is close kin to rev-vdW-DF2, so their agreement shows little. RPBE has no dispersion, so it binds large fragments too weakly, to the slab and to each other. A star marks what is adsorbed. Energies are electronic, with no zero-point energy unless they say so. PET-MAD ran with D3 dispersion. The slab is Mo48Si24, with its lowest 32 atoms held, in a cell of 1.35 nm² by 22.5 Å, with a dipole correction. Its k-mesh is 2×2 shifted for structures and 3×3 shifted for energies, which are extrapolated from a Gaussian smearing of 0.2 eV. Each energy had a search for lower electronic states. rev-vdW-DF2's also tested for a magnet, and the other methods have spin only where it found one. In a bond or a structure the slab's atoms are marked (s) and the layer's (l), and z is from the slab's highest atom under the layer alone. Atoms count as bonded within 1.22 times the sum of their covalent radii plus 0.1 Å, and hollows of different stacking aren't told apart. Wavenumbers are with the slab held still, so by the reduced mass the stretch of a bond to one of its atoms is too low, by up to about half where that atom is much the lighter. The layer is held still too, so the stretch of a heavy atom's bond to one of its light atoms can be several times too low. The layer's copies are spectators, and whatever the equation names is added to them. Every structure has that same count, which stay whole on the slab but are arranged anew, and its energy is taken against the layer alone, as its own search arranged it, which needn't be the lowest way. What is added can squeeze the spectators into the rest of a small cell, which can cost more than on a wide face at this coverage. Only a metal atom that is added, bare or in a complex, may bond to spectators, and not if one of its ligands is their like. Any other bond to one counts as another species, and so as another step. Whether such a layer would form, or last at a process's temperature, isn't tested here.", "the_layer_alone_in_rev-vdW-DF2": {"copies_by_their_bonds": {"O to 2 Mo and 1 Si": 14, "O to 2 Si": 2}, "it_rebuilds_the_face": "It moves atoms of the slab by up to about 1.1 Å."}, "known_errors": ["Against 9 binding energies of H, O and small molecules on Ru, Rh and Ir, derived from measurements, the mean absolute error was 0.33 eV (29% of the mean size) in rev-vdW-DF2, 0.49 (43%) in r²SCAN+rVV10, 0.33 (29%) in optB88-vdW and 0.29 (25%) in RPBE. In rev-vdW-DF2, all of them were too strong. RPBE's error is mostly that of NH₃ and two alkanes, which it binds too weakly or not at all. In rev-vdW-DF2, 7 differences between them of over 0.2 eV (0.61 on average) were 25% off, and 100% had the right sign. So rev-vdW-DF2 missed our pass mark (0.2 eV and 25%, with differences under 50% off and 85% right in sign). Trends between faces are barely tested. No measured case had a halogen, a precursor or a large ligand, or was on Mo or a compound.", "In all 26 whole reactions that were checked against tabulated enthalpies (of metal halides, carbonyls and RuO₄), all four methods put the way from the gaseous precursor to the film too far uphill, by a mean 1.6 to 1.9 eV a molecule (47% to 57% of the mean size). Their spread doesn't show this error, and how it's shared among the steps is unknown.", "That check is of clean faces. Among spectators only two values were checked, water's binding among O on Ru and CO's barrier to burning among O on Rh (with 0.44 of a layer, against the measured 0.5), and the mean absolute error was 0.18 eV (20% of the mean size) in rev-vdW-DF2, 0.33 (37%) in r²SCAN+rVV10, 0.18 (21%) in optB88-vdW and 0.27 (30%) in RPBE. These are too few for a pass.", "A lower arrangement may exist. A fragment that is no step's reactant has seldom had such a start.", "Of 161 random states and tops on covered faces, a search twice as long from another seed found one lower by over 0.1 eV for 29 (18%), by 1.12 eV at most, and only a higher one for 25. It found one for 1 of the 2 that had none.", "In 14 random cases with no spin in the narrower cells, VASP's r²SCAN+rVV10 gave the saddles' heights over their two ends within 0.008 eV of this program's on average (1.0% of their mean size), and 0.04 eV at worst."], "search": "The learned potential PET-MAD relaxed 120 starts, and then 64 changes to the lowest. Some were set aside, as it bonded to a spectator (62 starts); one of the slab's atoms left its site (4 starts); it broke up (3 starts). Another learned potential relaxed the lowest again. DFT relaxed 6 of the proposed structures. The given state is from one that was taken from the path of a step.", "reaction": "MoOBr2(g) → MoOBr2*", "its_energy_eV": {"covered": {"rev-vdW-DF2": -2.51, "r²SCAN+rVV10": -2.82, "optB88-vdW": -2.56, "RPBE": -0.57, "range": "2.25 eV, 106% of their mean size (0.31 eV without RPBE)", "signs": "agree"}, "clean": {"rev-vdW-DF2": -4.2, "r²SCAN+rVV10": -4.12, "optB88-vdW": -4.09, "RPBE": -2.37}}, "rise_from_the_clean_face_eV": {"rev-vdW-DF2": 1.69, "r²SCAN+rVV10": 1.3, "optB88-vdW": 1.53, "RPBE": 1.79, "range": "0.49 eV, 31% of their mean size (0.39 eV without RPBE)", "signs": "agree"}, "in_rev-vdW-DF2": {"bonded": "Mo to 3 Mo and 2 Si; Br to 1 Si; O to 1 Mo and 1 Si", "bonded_on_the_clean_face": "Mo to 3 Mo and 2 Si; Br to 1 Mo and 1 Si; Br to 1 Mo; O to 1 Mo and 1 Si", "bonds_to_the_slab_Å": {"Mo1–Si(s)": [2.33, 2.42], "Mo1–Mo(s)": [2.92, 3.14, 3.17], "Br3–Si(s)": [2.46], "O4–Si(s)": [1.7], "O4–Mo(s)": [2.49]}, "own_bonds_Å": {"Mo1–Br2": 2.52, "Mo1–Br3": 2.62, "Mo1–O4": 1.89}, "bader_charge_e": -1.22, "bader_charges_e": {"Mo1": 0.88, "Br2": -0.39, "Br3": -0.43, "O4": -1.29}, "work_function_eV": {"the_layer_alone": 5.89, "with_it": 5.94}, "to_the_nearest_spectators_Å": ["O4–O(l) 2.49", "O4–O(l) 2.82", "O4–O(l) 3.02"], "structure_Å": "Mo1 0.00 0.00 0.65; Br2 -1.51 -1.00 2.40; Br3 1.83 -0.50 2.45; O4 -0.59 1.80 0.56; Mo(s) 0.74 -0.61 -2.11; Mo(s) -1.28 0.75 -2.15; Mo(s) 1.26 2.34 -1.01; Si(s) 2.36 0.15 0.14; Si(s) -1.38 -1.37 -0.64; Si(s) -2.06 2.47 0.02; O(l) -1.59 4.05 0.24; O(l) -3.38 2.00 0.97; O(l) 1.46 4.00 0.30"}, "doubts": ["Some of these results are doubtful; see the notes after them."], "notes_on_the_results": {"doubts": ["MoOBr2*, with the layer, moves an atom of the slab by about 1.14 Å, so it doesn't simply lie on the face as that was cut."]}, "run_times": ["a search for a fragment's layers with the learned potential PET-MAD (104 atoms): 3,660 s on 16 vCPUs (AMD EPYC).", "anneals by molecular dynamics, and relaxations with a learned potential, and not DFT (88 atoms): 90 s on one shared H100.", "relaxations with a learned potential, and not DFT, 2 runs (88 to 92 atoms): 2 s each on one shared H100.", "rev-vdW-DF2 relaxation of a slab in our DFT code, 11 runs (88 to 92 atoms): 62 to 348 s each on 16 vCPUs (AMD EPYC, Intel Xeon).", "rev-vdW-DF2 single point on a slab in our DFT code, with a search for lower electronic states, 4 runs (88 to 92 atoms): 33 to 503 s each on 16 vCPUs (AMD EPYC, Intel Xeon).", "a search for a fragment's poses with the learned potential PET-MAD (76 atoms): 520 s on 16 vCPUs (AMD EPYC).", "a search for a fragment's poses among spectators with the learned potential PET-MAD (92 atoms): 807 s on 16 vCPUs (AMD EPYC).", "r²SCAN+rVV10 single point on a slab in our DFT code, with a search for lower electronic states, 2 runs (88 to 92 atoms): 214 to 220 s each on 16 vCPUs (AMD EPYC).", "optB88-vdW single point on a slab in our DFT code, with a search for lower electronic states, 2 runs (88 to 92 atoms): 63 to 87 s each on 16 vCPUs (AMD EPYC, Intel Xeon).", "RPBE single point on a slab in our DFT code, with a search for lower electronic states, 2 runs (88 to 92 atoms): 44 to 64 s each on 16 vCPUs (AMD EPYC).", "rev-vdW-DF2 force constants of an adsorbate by finite differences in our DFT code (92 atoms): 361 s on 16 vCPUs (AMD EPYC)."]}